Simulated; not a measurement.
{"step": "Si• + H₂ → Si–H + H", "site": "a dangling bond on Si, backed by two C and one N", "place": "0.6 Å into the 4H-SiC from interface 2, 4H-SiC(11-20) under nitrided SiO₂", "stack": "nitrided SiO₂ on 4H-SiC(11-20)", "series": ["a molecule that passivates one dangling bond and frees an H atom (at H164, a dangling bond on Si, backed by two C and one N) in a stack of nitrided SiO₂ on 4H-SiC(11-20), by the molecule", "the step X• + H₂ → X–H + H (X is the site's own atom), at the dangling bonds in a stack of nitrided SiO₂ on 4H-SiC(11-20)"], "model": "The clean cell has 251 atoms and is 10.7 × 10.1 Å in the plane. It repeats 15 Å of 4H-SiC and 12 Å of amorphous SiO₂, with no vacuum. In the plane the 4H-SiC has r²SCAN's lattice constant (a = 3.078 Å). The film is one small, fully bonded network of about 2.3 g/cm³, which stands in for the glass. Each face has seven Si–O and one C–Si bonds to the film, with six threefold N atoms in place of C. The cell is one of 48 networks that were annealed by switching bonds under a model of springs, with four H atoms on chosen sorts of site. The learned potential PET-MAD relaxed the lowest, and r²SCAN chose among eight for a low energy, a clean gap, a small field in the channel and a usual density. The cell was aged until 47 anneals and pushes with PET-MAD proposed nothing that r²SCAN put 0.01 eV lower. r²SCAN then relaxed its atoms and its period. A real interface has many local structures, and this is only one.", "method": "Plane-wave PAW DFT in our DFT code, with waves that fade out about a cutoff of 510 eV and end at 561, the one k-point (¼, ¼, ¼) and 0.01 eV of Gaussian smearing. A model of springs sketched routes for this step, with its possible partners and the sides from which they meet. A learned potential followed those, and proposed 3 routes. The meta-GGA r²SCAN took a single point at each one's top, and relaxed the ends of each, with all atoms free in a fixed lattice. It ran a climbing-image nudged elastic band of five inner images on 1 of them. The screened hybrid HSE06 then relaxed that route's ends and band again. The values in the double range-separated hybrid HISS and the long-range corrected hybrid LC-ωPBE are single points on HSE06's structures. The values in r²SCAN+rVV10 and the GGA RPBE are single points on r²SCAN's structures. The periodic images of each stage's fitted dipole are removed by this study's own model of layered dielectrics. Every functional's start, top and end were solved with a search for lower electronic states. This is one step at one site of one model, and another mechanism can be lower. The energies have no vibrations, tunnelling or temperature.", "known_errors": "Against 10 measured activation energies of H₂'s reaction with dangling bonds and of the H's loss, with zero-point terms, HSE06 was 0.35 eV off on average (16% of their size). That missed our marks, but beat predicting no change between like cases. The others' mean misses were: HISS 0.36 eV (17%), r²SCAN 0.39 eV (18%). At the Si and Ge of a channel, its barriers counted from H₂ in the gas were on average 0.33 eV too low (21%), and its energies to free an H atom 0.48 eV too high (18%). Some of the measured barriers count from H₂ dissolved in the oxide, which could move that first error by 0.1 eV (6%) either way. Those are all in Si, SiGe, SiC or SiO₂, and no other material's, passivant's or step's energy was checked. In 162 cases drawn at random, a wider search from another seed found a top over 0.1 eV lower in r²SCAN for 11, by up to 1.05 eV (65% of its barrier). In 124 cases, VASP's r²SCAN barrier on the same structures differed by 0.01 eV on average (0.9%). A site alone was relaxed once from the clean stack's structure, with no search for lower forms. ", "notes": ["In HSE06 and r²SCAN the end reacted as it relaxed, so it was relaxed again with H252–H253 held apart, at about a learned potential's distance. It is no minimum, and energies that count from it depend on that distance.", "In HSE06 and r²SCAN the program warned that the band's barrier is doubtful.", "In HSE06 and r²SCAN no point of the path is higher than its end, which stands for the top."], "conventions": "The reaction energy is the end's less the start's. Each is this route's own local minimum, with the reactants or the products side by side, and their lowest form can lie well under it. Atoms keep their numbers in the clean stack, but for added ones and the site's own H, which follow those, and z runs across the layers. Each near atom is given in one periodic image, so a bond may cross the cell's edge. An IAO charge is an atom's charge in our DFT code's intrinsic atomic orbitals.", "bonds_in_HSE06": {"broken": ["H252–H253"], "formed": ["Si1–H252"]}, "barrier_eV": {"HSE06": 0.49, "HISS": 0.43, "LC-ωPBE": 0.4, "r²SCAN": 0.47, "r²SCAN+rVV10": 0.46, "RPBE": 0.62}, "reverse_barrier_eV": {"HSE06": 0.0, "HISS": 0.0, "LC-ωPBE": 0.0, "r²SCAN": 0.0, "r²SCAN+rVV10": 0.0, "RPBE": 0.0}, "reaction_energy_eV": {"HSE06": 0.49, "HISS": 0.43, "LC-ωPBE": 0.4, "r²SCAN": 0.47, "r²SCAN+rVV10": 0.46, "RPBE": 0.62}, "eV over the neutral dangling bond alone and H₂ in the gas": {"start": {"HSE06": 0.45, "HISS": 0.41, "LC-ωPBE": 0.47, "r²SCAN": 0.38, "r²SCAN+rVV10": 0.28, "RPBE": 0.72}, "top": {"HSE06": 0.93, "HISS": 0.84, "LC-ωPBE": 0.87, "r²SCAN": 0.85, "r²SCAN+rVV10": 0.74, "RPBE": 1.34}, "end": {"HSE06": 0.93, "HISS": 0.84, "LC-ωPBE": 0.87, "r²SCAN": 0.85, "r²SCAN+rVV10": 0.74, "RPBE": 1.34}}, "eV over the neutral passivated site alone and a free H atom": {"start": {"HSE06": -0.18, "HISS": -0.13, "LC-ωPBE": -0.06, "r²SCAN": -0.35, "r²SCAN+rVV10": -0.42, "RPBE": -0.14}, "top": {"HSE06": 0.31, "HISS": 0.3, "LC-ωPBE": 0.34, "r²SCAN": 0.12, "r²SCAN+rVV10": 0.04, "RPBE": 0.47}, "end": {"HSE06": 0.31, "HISS": 0.3, "LC-ωPBE": 0.34, "r²SCAN": 0.12, "r²SCAN+rVV10": 0.04, "RPBE": 0.47}}, "reaction_energy_between_the_separated_parts_eV": {"HSE06": 0.62, "HISS": 0.54, "LC-ωPBE": 0.53, "r²SCAN": 0.73, "r²SCAN+rVV10": 0.7, "RPBE": 0.87}, "agreement_of_the_functionals": {"spread_of_the_barrier": "0.22 eV, or 45% of HSE06's barrier", "all_give_the_reaction_energy_one_sign": true}, "paths": {"HSE06": {"distance_along_it_angstrom": [0.0, 0.22, 0.47, 0.67, 0.89, 1.08, 1.31], "uncorrected_energy_eV": [0.0, 0.01, 0.05, 0.11, 0.32, 0.46, 0.49], "lengths_angstrom": {"Si1–H252": [2.31, 2.22, 2.06, 1.92, 1.68, 1.54, 1.49], "H252–H253": [0.75, 0.76, 0.77, 0.79, 1.0, 1.27, 1.56]}}, "r²SCAN": {"distance_along_it_angstrom": [0.0, 0.19, 0.4, 0.61, 0.82, 1.02, 1.24], "uncorrected_energy_eV": [0.0, 0.01, 0.04, 0.1, 0.3, 0.43, 0.47], "lengths_angstrom": {"Si1–H252": [2.28, 2.19, 2.06, 1.92, 1.68, 1.55, 1.49], "H252–H253": [0.75, 0.76, 0.77, 0.79, 1.0, 1.28, 1.56]}}}, "hydrogen's_vibrations_in_r²SCAN": {"moving_atoms_with_all_others_held": ["H252", "H253"], "harmonic_modes_per_cm": {"start": [283, 382, 475, 549, 557, 4073], "top": [44, 383, 561, 776, 803, 1973], "end": [44, 383, 561, 776, 803, 1973], "H₂ in the gas": [4437]}, "zero_point_energy_to_add_eV": {"barrier": {"H": -0.11, "D": -0.078}, "top_over_H₂_in_the_gas": {"H": 0.01, "D": 0.0}, "reverse_barrier": {"H": 0.0, "D": 0.0}, "reaction_energy": {"H": -0.11, "D": -0.078}}}, "electrons_in_HSE06": {"gap of 4H-SiC, eV": 3.13, "start": {"iao_charges": {"H252": -0.03, "H253": 0.0, "Si1": 0.88}, "hirshfeld_spins": {"Si1": 0.51}, "localised orbitals over the valence edge of 4H-SiC": [{"eV": 1.13, "spin": "up", "filling": 1.0, "largest_shares": {"Si1": 0.38, "H252": 0.12, "C8": 0.08, "C20": 0.07}}, {"eV": 3.42, "spin": "down", "filling": 0.0, "largest_shares": {"Si1": 0.34, "H252": 0.1, "H253": 0.05, "C8": 0.05}}]}, "top": {"iao_charges": {"H252": -0.12, "H253": -0.01, "Si1": 1.02}, "hirshfeld_spins": {"H253": 0.63}, "localised orbitals over the valence edge of 4H-SiC": [{"eV": -0.14, "spin": "up", "filling": 1.0, "largest_shares": {"H253": 0.39, "H252": 0.12}}, {"eV": 4.17, "spin": "down", "filling": 0.0, "largest_shares": {"H253": 0.18, "Si1": 0.03, "H252": 0.03}}]}, "end": {"iao_charges": {"H252": -0.12, "H253": -0.01, "Si1": 1.02}, "hirshfeld_spins": {"H253": 0.63}, "localised orbitals over the valence edge of 4H-SiC": [{"eV": -0.14, "spin": "up", "filling": 1.0, "largest_shares": {"H253": 0.39, "H252": 0.12}}, {"eV": 4.17, "spin": "down", "filling": 0.0, "largest_shares": {"H253": 0.18, "Si1": 0.03, "H252": 0.03}}]}}, "ends_in_HSE06": {"start": [{"atom": "H252", "bonds_angstrom": {"H253": 0.753}}, {"atom": "H253", "bonds_angstrom": {"H252": 0.753}}, {"atom": "Si1", "bonds_angstrom": {"N2": 1.78, "C20": 1.907, "C8": 1.929}, "bond_angles_degrees": [106.4, 109.2, 116.9]}], "end": [{"atom": "H252", "bonds_angstrom": {"Si1": 1.489}}, {"atom": "H253", "bonds_angstrom": {}}, {"atom": "Si1", "bonds_angstrom": {"H252": 1.489, "N2": 1.775, "C20": 1.901, "C8": 1.925}, "bond_angles_degrees": [105.8, 106.4, 108.9, 109.1, 110.2, 116.1]}]}, "near_atoms_in_HSE06_angstrom": {"start": {"H253": [-0.2, -0.13, 0.15], "H252": [0.46, -0.24, 0.49], "O197": [-1.55, -1.18, -1.2], "O210": [-0.48, 2.25, 0.86], "O229": [1.94, 0.66, -1.51], "Si179": [-1.15, -2.6, -0.55], "O207": [-0.86, -2.62, 1.04], "Si168": [-0.9, 2.74, -0.62], "Si1": [1.86, 0.0, 2.32], "Si178": [0.86, 1.22, -2.56], "O239": [0.2, 2.43, -1.74], "O219": [-0.3, 0.16, -3.03], "O245": [2.3, -1.83, -0.91], "N16": [-1.93, -0.74, 2.57], "Si11": [0.17, 2.51, 2.34], "N2": [1.76, 1.77, 2.51], "Si29": [-0.87, -0.11, 3.83], "C20": [0.92, -0.76, 3.79], "C8": [3.63, -0.76, 2.23], "Si19": [0.96, -2.65, 3.83], "Si7": [3.52, -2.72, 2.26], "Si17": [2.7, 2.39, 3.86], "Si33": [1.8, -0.13, 5.38], "Si21": [4.47, -0.14, 3.86]}, "top, those over 0.1 Å from the start": {"H253": [0.0, 0.0, 0.0], "H252": [1.09, -0.31, 1.06]}, "end, those over 0.1 Å from the start": {"H253": [0.0, 0.0, 0.0], "H252": [1.09, -0.31, 1.06]}}, "run_times": ["r²SCAN relaxation in our DFT code (251 atoms): 35 s on 16 vCPUs (AMD EPYC).", "r²SCAN single point with a search for lower states in our DFT code, 4 runs (250 to 252 atoms): 76 to 265 s each on 16 vCPUs (AMD EPYC, Intel Xeon).", "sketches of the reaction's routes from a model of springs: 6 s on 2 vCPUs (AMD EPYC).", "searches for saddles and their ends with a learned potential, and not DFT (252 atoms): 25 s on one shared H100.", "r²SCAN single point in our DFT code, 3 runs (252 atoms): 45 to 64 s each on 16 vCPUs (AMD EPYC, Intel Xeon).", "r²SCAN relaxation of a reaction's end in our DFT code, 8 runs (250 to 252 atoms): 56 to 219 s each on 16 vCPUs (AMD EPYC, Intel Xeon).", "r²SCAN elastic band in our DFT code (252 atoms): 677 s on 16 vCPUs (AMD EPYC).", "HSE06 relaxation in our DFT code (251 atoms): 246 s on 16 vCPUs (AMD EPYC).", "HSE06 single point with a search for lower states in our DFT code, 4 runs (250 to 252 atoms): 24 to 28 s each on one H200.", "HSE06 relaxation of a reaction's end in our DFT code, 4 runs (250 to 252 atoms): 14 to 33 s each on one H200.", "HSE06 elastic band in our DFT code (252 atoms): 85 s on one H200.", "HISS single point with a search for lower states in our DFT code, 4 runs (250 to 252 atoms): 41 to 59 s each on one H200.", "RPBE single point with a search for lower states in our DFT code, 4 runs (250 to 252 atoms): 72 to 144 s each on 16 vCPUs (AMD EPYC, Intel Xeon).", "r²SCAN+rVV10 single point with a search for lower states in our DFT code, 4 runs (250 to 252 atoms): 129 to 161 s each on 16 vCPUs (AMD EPYC, Intel Xeon).", "LC-ωPBE single point with a search for lower states in our DFT code, 4 runs (250 to 252 atoms): 58 to 68 s each on one H200.", "r²SCAN displacements of hydrogen in our DFT code, 2 runs (252 atoms): 643 to 662 s each on 16 vCPUs (Intel Xeon)."]}